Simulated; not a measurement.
{"material": "amorphous C₄₃Si₃₁H₂₆ at 1.889 g/cm³", "nominal_atomic_percent": {"C": 43.0, "H": 26.0, "Si": 31.0}, "how_its_cells_were_made": "Learned potentials (NEPs) cooled 6 melts of about 123 atoms (starting temperature 3200 to 3900 K) at 7 to 8.5 K/ps, at the stated density. Of several coolings of each, the amorphous one of lowest energy was annealed by the learned potential PET-MAD. The amorphous ones were 6 from the NEP fitted to PBEsol. VASP, in r²SCAN+rVV10 without spin, then relaxed each glass's atoms at 0 K. Springs hindered gas molecules from forming while it was hot. The density is an input. So fast a quench leaves far more dangling bonds than a real film has, and the composition may really crystallise or unmix.", "cell": "Number 4 of 6. One cell's values scatter about the glass's.", "atoms_in_the_cell": {"C": 53, "H": 32, "Si": 38}, "structure": {"method": "A learned potential's quench, last relaxed in r²SCAN+rVV10 by our DFT code.", "cubic_cell_side_angstrom": 11.513, "positions_angstrom": {"C": [[10.01, 10.98, 11.38], [8.5, 9.9, 5.84], [8.54, 2.66, 11.18], [9.45, 1.39, 2.12], [3.49, 9.13, 10.68], [9.26, 5.77, 6.48], [3.13, 8.66, 4.33], [9.63, 1.17, 6.44], [10.84, 6.51, 9.41], [8.74, 3.46, 4.53], [1.63, 10.77, 10.37], [2.06, 9.47, 11.31], [4.8, 10.82, 2.85], [8.2, 2.96, 7.96], [7.41, 7.98, 7.96], [4.08, 10.24, 1.76], [6.44, 8.43, 0.34], [2.0, 6.35, 10.62], [9.34, 9.69, 11.4], [8.09, 7.41, 4.77], [6.91, 3.13, 2.2], [7.84, 11.39, 8.41], [1.22, 3.97, 8.82], [11.26, 4.43, 0.02], [8.87, 8.31, 8.34], [9.28, 6.41, 5.06], [6.14, 11.13, 11.4], [11.31, 4.74, 3.39], [1.99, 8.85, 3.32], [4.66, 11.15, 8.7], [5.44, 2.82, 6.22], [6.95, 0.06, 0.9], [0.79, 11.06, 2.28], [0.84, 11.04, 5.3], [9.62, 6.56, 10.46], [7.89, 9.7, 2.8], [11.47, 8.08, 9.55], [4.12, 0.08, 5.66], [2.39, 9.63, 7.51], [1.31, 1.29, 7.2], [10.76, 8.71, 3.83], [6.81, 4.69, 10.85], [11.45, 7.37, 1.01], [0.52, 6.09, 3.81], [5.35, 9.17, 6.04], [10.91, 10.55, 8.04], [0.04, 7.57, 6.75], [8.87, 5.37, 1.8], [6.06, 2.06, 9.39], [7.03, 0.84, 4.21], [10.8, 1.64, 9.54], [10.73, 2.14, 1.37], [6.92, 0.34, 7.16]], "H": [[1.54, 2.04, 6.43], [4.28, 0.23, 3.14], [3.8, 7.81, 4.08], [6.97, 5.73, 10.58], [6.36, 3.82, 2.85], [5.73, 4.55, 10.97], [1.71, 3.39, 1.86], [0.12, 3.99, 4.13], [8.27, 5.39, 6.75], [7.38, 6.98, 4.05], [9.97, 4.91, 6.52], [4.25, 0.64, 8.48], [6.2, 7.53, 0.91], [1.26, 0.46, 2.68], [6.69, 8.58, 8.54], [6.18, 2.43, 1.77], [8.12, 6.17, 1.86], [3.64, 8.06, 10.49], [3.44, 7.08, 6.77], [2.65, 6.54, 9.76], [7.13, 6.93, 8.14], [6.65, 8.12, 10.82], [2.05, 4.3, 8.2], [1.55, 5.92, 4.12], [2.6, 5.92, 11.42], [8.77, 6.01, 10.07], [4.44, 3.07, 6.59], [0.81, 6.82, 6.99], [5.07, 2.35, 9.73], [4.54, 2.1, 3.73], [5.88, 3.72, 5.78], [1.98, 0.16, 10.89]], "Si": [[11.3, 0.27, 6.57], [6.52, 2.13, 7.57], [9.19, 1.36, 8.32], [9.67, 8.37, 10.08], [0.24, 3.71, 1.75], [0.63, 5.19, 10.05], [0.73, 2.33, 8.59], [0.46, 7.65, 2.72], [3.44, 8.51, 6.34], [9.43, 4.96, 3.68], [2.28, 11.33, 6.37], [4.43, 10.03, 4.6], [8.55, 0.99, 0.54], [11.0, 7.25, 5.0], [9.02, 2.9, 6.18], [7.16, 8.49, 6.12], [10.83, 0.3, 1.5], [8.93, 9.03, 4.15], [10.26, 5.97, 0.6], [1.0, 7.89, 11.08], [5.31, 10.86, 6.96], [2.22, 9.97, 1.65], [3.11, 10.19, 9.17], [8.04, 0.17, 5.7], [9.12, 10.01, 7.67], [0.58, 10.02, 3.88], [10.09, 6.93, 7.74], [0.53, 9.0, 7.88], [8.14, 2.2, 3.34], [7.46, 3.24, 9.77], [5.23, 1.49, 4.9], [6.72, 11.08, 2.82], [7.91, 9.36, 1.06], [4.94, 9.64, 0.26], [7.81, 4.04, 0.85], [11.25, 11.27, 9.84], [6.27, 0.18, 9.58], [10.38, 2.79, 11.12]]}}, "density": {"method": "It's an input.", "g_per_cm3": 1.89}, "pressure": {"method": "The static pressure at that density, in r²SCAN+rVV10 by our DFT code.", "known_error": "It was within 1.5 GPa of VASP's in 19 films. It depends on the quench, and isn't a prediction of a deposited film's stress.", "gpa": -5.3}, "thermal_conductivity": {"method": "Calculated by the harmonic theory of Allen and Feldman, in r²SCAN+rVV10 without spin, by our plane-wave PAW DFT code. That relaxed the cell's atoms again at its volume, to 0.003 eV/Å, and found its force constants by perturbation theory, at 500 eV and the k-point (¼, ¼, ¼). They were interpolated to 4×4×4 wavevectors. The long-ranged forces of the Born charges are left out in this cell, where the filled and empty levels at that k-point, which may be a defect's, lie within 0.5 eV, and the levels there are smeared by 0.05 eV. A mode's diffusivity sums its couplings to the others by the heat flux, and we gave that sum's delta function a Gaussian's standard deviation of 1.8 meV, which is four spacings of the lower half of the modes. The modes have Bose–Einstein statistics, and the structure is frozen at every temperature. Anharmonicity, the long free paths of sound waves, any electrons' heat and a film's interfaces are left out.", "known_error": "It failed its check, and can read far too low. For 17 films of silicon nitride, silicon and carbon at room temperature, it gave a median 0.7 of the measured value, and 0.4 to 1.0 for eight in ten. It told them apart no better than one constant does. Hydrogenated silicon came out at a third of the measured value, and a bulk diamond-like carbon at under a tenth. Three carbon films read 0.8 to 1.5 at room temperature, and 0.4 to 0.9 at 100 K.", "cautions": ["Some of these results are doubtful; see the notes after them."], "at_300_k_w_per_m_k": 0.759, "along_x_y_and_z_at_300_k_w_per_m_k": [0.668, 0.576, 1.03], "by_temperature_w_per_m_k": {"100 K": 0.334, "150 K": 0.502, "200 K": 0.62, "250 K": 0.702, "300 K": 0.759, "400 K": 0.831, "500 K": 0.871, "600 K": 0.895}, "notes_on_the_results": {"cautions": ["In this cell, halving or doubling the Gaussian changes the value at 100 K by 17%."]}}, "run_times": ["r²SCAN+rVV10 relaxation, perturbation theory and Allen–Feldman sums in our DFT code (123 atoms): 753 s on 16 vCPUs (AMD EPYC)."]}